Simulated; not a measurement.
{"material": "amorphous SiO₂/largely crystalline HfO₂ with an oxide layer of 75% U and 25% Al", "family": "dipole layers between amorphous silica and largely crystalline hafnia", "design": {"dopant": "U", "codopant": "Al", "share": 25}, "added_cations_1e14_per_cm2": {"Al": 1.81, "U": 5.44}, "method": "Learned potentials made this structure. NEP89 quenched the two films, and PET-MAD relaxed them, and then, with every mass set to 25 u, melted the middle of the stack at 5000 K, held it at 3200 K for 4.5 ps, cooled it to 1400 K in 9 ps and then to 100 K, and relaxed it. r²SCAN at 500 eV (PAW, Γ point, dipole correction) then relaxed it for up to 12 steps, towards 0.12 eV/Å. Atoms tagged 0 stayed where the potentials put them, and those tagged 2 moved as one body. The undoped stacks' and crystalline oxides' values were calculated beforehand in the DFT code, with the same PAW files. A threshold shift is the vacuum step of a blank, which is the same stack with a layer of HfO₂, less this stack's.", "check_against_measurements": "This method missed its check: for six elements, differences between mean shifts were 0.32 V off, where 0.25 was allowed and predicting no change gives 0.44. That supports a large change's direction, and not its size. The other quantities are unchecked. Measured with Al alone, in other stacks: +40 mV for each 10¹⁴/cm² (Suarez-Segovia et al., IEEE Electron Device Letters), and +0.12 V for 0.56 nm of its oxide (Zheng et al., IEEE Transactions on Electron Devices, 2022). No measured shift was compared for U.", "limits": "There is no silicon channel, gate metal or fixed charge, and the layer was put at the interface by hand. The potentials have no explicit long-range electrostatics. PET-MAD's energies favour large dipoles more than r²SCAN's do, so it probably exaggerates differences between layers. The slab's free faces can set its gap. The melt's height is fixed by an assumed volume for each oxide, which the added thickness mostly repeats.", "note": "This is one small glass. Its step scatters from glass to glass by 0.6 to 1.2 V, depending on the layer, so only the mean of many is a prediction. A state's shares are as the DFT code divides it among the atoms, and another division would give other shares.", "zero_of_the_shifts": "The blank only adds HfO₂ to HfO₂, which should shift nothing, yet its vacuum step lies 0.26 ± 0.05 V from that of the stack with no layer, for an unknown cause. So the zero of these shifts is unsure by about that much, and those from the blank were mostly more negative than the measured ones. This layer's mean shift is negative from the blank and positive from the stack with no layer, so the calculation doesn't show which way it moves a threshold.", "threshold_shift_of_all_cells_V": {"mean": -0.113, "standard_error": 0.063, "cells": 118, "mean_from_the_stack_with_no_layer": 0.161}, "r2SCAN": {"vacuum_step_hafnia_less_silica_eV": -0.388, "slab_gap_eV": 1.005, "highest_filled_state_shares": {"Si": 0.0, "O": 0.95, "Hf": 0.05, "U": 0.0, "Al": 0.0}, "lowest_empty_state_shares": {"Si": 0.0, "O": 0.09, "Hf": 0.0, "U": 0.91, "Al": 0.0}, "threshold_shift_V": -1.085, "largest_force_left_eV_per_angstrom": 0.973, "dopants": {"Al": {"effective_coordination_number": 4.27, "oxygen_bond_angstrom": 1.836, "share_of_its_oxygens_on_Si": 0.0, "share_of_its_oxygens_on_Hf": 1.0}, "U": {"effective_coordination_number": 4.02, "oxygen_bond_angstrom": 1.969, "share_of_its_oxygens_on_Si": 0.31, "share_of_its_oxygens_on_Hf": 0.5}}, "Si_O_Si_bridges": 43, "oxygens_on_one_Si": 10, "O_O_bonds": 0}, "structure_from_the_learned_potentials": {"cell_angstrom": [10.5, 10.5, 30.0], "elements": "Si Si O O O O O Si O O Si O O O Si O O O Si O O Si Si O O O O Si O O O O Si O Si O Si O Si O O O O O Si O Si Si Si O O Si Si O O O O O O Si O O O O O Si O Si Si O Si O O O O Hf O Hf Hf Hf O O O O O O Hf Hf Hf O O O Hf Hf Hf O O O O O Hf O O O O Hf Hf O O Hf O Hf O O O Hf Hf O O O Hf Hf O O Hf O Hf Hf O Hf O Hf O O O O O O O O O O O O O O U Al O O O O O O U O O O O O O O U O U O O Al O O U O U", "tags": "00011101010000001100100100011011000111101101111110000000010110110001011022212212211211211212211211212222111122221212121212111122212211111111222211111111111111111111111111111", "positions_angstrom": [[7.484, 8.54, 6.154], [7.099, 0.85, 6.142], [1.597, 6.34, 5.811], [6.293, 0.535, 12.291], [10.494, 4.095, 14.919], [8.679, 0.507, 11.264], [4.735, 9.194, 8.82], [1.24, 1.511, 12.108], [6.748, 2.186, 5.276], [0.082, 2.594, 11.572], [2.865, 2.581, 6.278], [6.34, 3.605, 7.386], [8.898, 7.745, 6.2], [1.711, 3.65, 5.842], [1.023, 4.974, 6.453], [5.766, 0.5, 7.042], [3.451, 6.497, 11.87], [7.429, 4.738, 11.918], [5.43, 6.338, 5.917], [4.28, 2.982, 5.638], [6.977, 2.491, 10.718], [6.027, 9.98, 8.292], [9.657, 0.68, 7.972], [1.231, 6.218, 14.037], [5.428, 6.012, 7.532], [2.886, 7.628, 7.768], [1.308, 4.886, 8.055], [1.383, 4.632, 14.342], [1.042, 6.335, 10.585], [9.919, 5.189, 6.261], [6.661, 0.193, 9.59], [8.367, 9.901, 17.611], [6.574, 5.019, 8.169], [10.076, 2.051, 8.767], [5.82, 3.424, 5.845], [1.72, 3.158, 9.897], [7.123, 0.902, 10.974], [2.23, 4.091, 13.065], [2.743, 6.541, 10.443], [6.456, 7.503, 5.487], [4.81, 3.681, 11.756], [9.901, 4.459, 9.711], [7.07, 8.876, 7.702], [8.799, 6.577, 10.354], [6.302, 3.903, 11.087], [6.22, 4.777, 9.707], [8.015, 6.255, 11.76], [3.598, 3.175, 12.777], [9.931, 10.172, 10.68], [3.097, 2.569, 7.878], [2.08, 8.963, 5.682], [1.762, 10.338, 6.512], [2.645, 7.499, 6.163], [8.332, 1.097, 7.162], [2.472, 10.2, 7.956], [7.482, 9.965, 5.342], [10.321, 6.966, 8.212], [2.732, 8.171, 10.072], [4.007, 6.961, 5.474], [10.174, 6.078, 9.649], [2.846, 1.899, 12.065], [2.395, 1.121, 5.758], [9.644, 10.01, 9.088], [3.267, 5.25, 9.513], [0.201, 0.15, 6.842], [9.241, 6.435, 7.09], [7.943, 5.784, 7.782], [0.105, 3.028, 9.989], [3.154, 8.936, 8.69], [0.893, 0.322, 11.018], [2.503, 3.97, 8.784], [5.884, 4.93, 5.189], [5.596, 4.172, 22.794], [5.598, 7.672, 22.788], [8.124, 0.678, 22.988], [2.898, 5.877, 19.529], [8.121, 7.676, 22.985], [4.34, 0.672, 24.371], [4.615, 0.669, 17.37], [9.589, 4.174, 24.383], [2.87, 7.669, 22.978], [7.196, 6.11, 21.261], [10.488, 10.301, 16.2], [0.349, 0.685, 22.79], [3.869, 3.142, 20.372], [1.613, 4.269, 18.99], [4.341, 4.17, 24.377], [6.107, 10.212, 14.069], [1.393, 9.985, 14.821], [5.63, 2.424, 24.751], [6.773, 7.257, 11.981], [0.345, 4.172, 22.8], [9.59, 7.675, 24.372], [8.737, 7.418, 20.801], [0.065, 0.409, 20.748], [3.19, 2.418, 24.806], [4.376, 8.824, 20.507], [1.631, 9.674, 21.083], [0.381, 9.426, 24.734], [5.473, 0.698, 15.595], [1.758, 9.422, 23.267], [0.347, 7.671, 22.79], [2.874, 0.675, 22.981], [3.191, 9.42, 24.792], [4.592, 5.781, 20.557], [9.777, 0.902, 17.687], [0.286, 4.349, 20.629], [8.476, 2.374, 17.27], [8.44, 5.93, 24.805], [9.593, 0.676, 24.375], [5.6, 0.682, 22.792], [1.754, 2.422, 23.28], [6.141, 4.125, 19.16], [5.629, 9.423, 24.739], [3.319, 0.35, 19.001], [7.006, 5.924, 23.277], [2.568, 2.31, 19.256], [8.121, 4.175, 22.997], [9.45, 9.248, 20.349], [3.191, 5.925, 24.803], [7.448, 2.751, 19.21], [7.008, 9.426, 23.275], [1.186, 2.378, 20.989], [6.243, 0.923, 18.657], [7.478, 9.944, 19.442], [9.278, 7.451, 16.399], [4.338, 7.669, 24.367], [1.753, 5.919, 23.279], [8.442, 9.425, 24.803], [5.721, 7.502, 20.688], [0.38, 5.927, 24.751], [7.006, 2.426, 23.282], [4.889, 8.886, 17.516], [6.687, 8.342, 14.682], [6.962, 9.229, 21.254], [1.758, 5.718, 21.161], [3.748, 5.841, 17.637], [8.626, 5.214, 17.123], [9.39, 3.609, 19.328], [2.492, 7.827, 18.968], [8.442, 2.424, 24.811], [5.629, 5.923, 24.743], [0.382, 2.422, 24.754], [2.87, 4.171, 22.994], [2.993, 10.133, 16.101], [8.785, 1.028, 19.694], [8.636, 8.92, 15.654], [5.408, 3.981, 20.806], [1.02, 1.016, 13.634], [4.087, 6.812, 15.245], [1.986, 8.766, 13.216], [10.024, 8.712, 11.352], [1.66, 7.878, 16.086], [9.25, 6.475, 12.835], [0.506, 7.568, 12.739], [3.746, 2.504, 17.466], [5.556, 5.394, 13.812], [0.827, 0.817, 18.957], [8.06, 10.494, 14.765], [6.804, 2.692, 21.128], [7.306, 7.851, 19.307], [6.056, 4.201, 16.329], [4.325, 4.381, 16.005], [0.571, 2.548, 17.064], [3.329, 8.034, 16.831], [9.89, 6.069, 20.168], [2.394, 4.523, 15.666], [2.884, 9.361, 19.901], [4.23, 3.044, 14.268], [4.645, 8.957, 13.248], [5.11, 7.105, 13.375], [10.207, 8.854, 14.145], [9.923, 4.031, 17.066]]}, "structure_after_r2SCAN": {"cell_angstrom": [10.5, 10.5, 30.0], "elements": "Si Si O O O O O Si O O Si O O O Si O O O Si O O Si Si O O O O Si O O O O Si O Si O Si O Si O O O O O Si O Si Si Si O O Si Si O O O O O O Si O O O O O Si O Si Si O Si O O O O Hf O Hf Hf Hf O O O O O O Hf Hf Hf O O O Hf Hf Hf O O O O O Hf O O O O Hf Hf O O Hf O Hf O O O Hf Hf O O O Hf Hf O O Hf O Hf Hf O Hf O Hf O O O O O O O O O O O O O O U Al O O O O O O U O O O O O O O U O U O O Al O O U O U", "tags": "00011101010000001100100100011011000111101101111110000000010110110001011022212212211211211212211211212222111122221212121212111122212211111111222211111111111111111111111111111", "positions_angstrom": [[7.484, 8.54, 6.154], [7.099, 0.85, 6.142], [1.597, 6.34, 5.811], [6.19, 0.555, 12.253], [10.464, 4.053, 14.812], [8.617, 0.603, 11.256], [4.735, 9.194, 8.82], [1.172, 1.514, 12.083], [6.748, 2.186, 5.276], [0.049, 2.624, 11.552], [2.865, 2.581, 6.278], [6.34, 3.605, 7.386], [8.898, 7.745, 6.2], [1.711, 3.65, 5.842], [1.023, 4.974, 6.453], [5.766, 0.5, 7.042], [3.444, 6.464, 11.861], [7.351, 4.71, 11.922], [5.43, 6.338, 5.917], [4.28, 2.982, 5.638], [6.886, 2.502, 10.658], [6.027, 9.98, 8.292], [9.657, 0.68, 7.972], [1.123, 6.194, 13.857], [5.428, 6.012, 7.532], [2.886, 7.628, 7.768], [1.308, 4.886, 8.055], [1.327, 4.634, 14.239], [1.019, 6.354, 10.579], [9.919, 5.189, 6.261], [6.652, 0.185, 9.586], [7.999, 10.106, 17.474], [6.574, 5.019, 8.169], [10.076, 2.051, 8.767], [5.82, 3.424, 5.845], [1.714, 3.157, 9.892], [7.05, 0.93, 10.962], [2.172, 4.089, 12.974], [2.726, 6.54, 10.44], [6.456, 7.503, 5.487], [4.743, 3.664, 11.738], [9.894, 4.459, 9.674], [7.07, 8.876, 7.702], [8.808, 6.545, 10.411], [6.228, 3.901, 11.069], [6.191, 4.802, 9.704], [7.909, 6.228, 11.758], [3.53, 3.163, 12.755], [9.834, 10.227, 10.672], [3.097, 2.569, 7.878], [2.08, 8.963, 5.682], [1.762, 10.338, 6.512], [2.645, 7.499, 6.163], [8.332, 1.097, 7.162], [2.472, 10.2, 7.956], [7.482, 9.965, 5.342], [10.321, 6.966, 8.212], [2.734, 8.163, 10.068], [4.007, 6.961, 5.474], [10.162, 6.069, 9.643], [2.791, 1.861, 12.073], [2.395, 1.121, 5.758], [9.584, 10.017, 9.082], [3.257, 5.247, 9.512], [0.201, 0.15, 6.842], [9.241, 6.435, 7.09], [7.943, 5.784, 7.782], [0.098, 3.034, 9.974], [3.154, 8.936, 8.69], [0.812, 0.331, 10.99], [2.5, 3.968, 8.781], [5.884, 4.93, 5.189], [4.949, 4.461, 22.573], [4.951, 7.961, 22.567], [7.477, 0.968, 22.768], [2.379, 6.477, 19.462], [7.474, 7.966, 22.764], [3.693, 0.961, 24.151], [4.252, 0.799, 17.248], [8.942, 4.464, 24.162], [2.223, 7.958, 22.758], [6.604, 6.418, 21.026], [10.193, 10.425, 16.079], [-0.298, 0.974, 22.569], [3.339, 3.246, 20.14], [1.161, 4.72, 18.818], [3.694, 4.459, 24.156], [5.915, 10.215, 14.014], [1.113, 9.983, 14.766], [4.982, 2.713, 24.53], [6.664, 7.234, 11.936], [-0.302, 4.461, 22.58], [8.943, 7.964, 24.151], [8.219, 7.646, 20.668], [-0.482, 0.72, 20.558], [2.543, 2.707, 24.585], [3.255, 8.318, 20.137], [1.022, 9.897, 20.892], [-0.266, 9.716, 24.514], [5.17, 0.665, 15.492], [1.111, 9.712, 23.046], [-0.3, 7.96, 22.569], [2.227, 0.964, 22.76], [2.544, 9.709, 24.572], [4.087, 5.929, 20.37], [9.422, 1.098, 17.486], [-0.186, 4.666, 20.371], [8.251, 2.65, 16.945], [7.793, 6.219, 24.584], [8.946, 0.965, 24.154], [4.953, 0.971, 22.571], [1.107, 2.711, 23.059], [5.511, 4.332, 18.782], [4.982, 9.712, 24.518], [2.928, 0.588, 18.904], [6.359, 6.214, 23.056], [2.041, 2.54, 18.967], [7.474, 4.464, 22.776], [8.706, 9.618, 20.455], [2.544, 6.214, 24.582], [6.948, 3.067, 18.935], [6.361, 9.716, 23.054], [0.577, 2.646, 20.659], [5.877, 1.237, 18.434], [7.036, 10.231, 19.318], [9.23, 7.716, 16.74], [3.691, 7.959, 24.146], [1.106, 6.208, 23.058], [7.795, 9.715, 24.582], [5.151, 7.778, 20.465], [-0.267, 6.216, 24.53], [6.358, 2.715, 23.061], [4.542, 9.156, 17.622], [6.486, 8.317, 14.681], [5.981, 9.647, 20.954], [1.17, 6.084, 20.987], [3.364, 6.247, 17.622], [8.387, 5.319, 16.381], [8.848, 4.024, 19.03], [1.659, 8.262, 18.383], [7.795, 2.714, 24.59], [4.982, 6.213, 24.523], [-0.266, 2.711, 24.533], [2.223, 4.46, 22.773], [2.698, 10.232, 16.033], [8.379, 1.375, 19.405], [8.416, 8.921, 15.701], [4.797, 4.218, 20.502], [0.871, 1.039, 13.587], [4.019, 6.855, 15.223], [1.669, 8.824, 13.021], [9.803, 8.768, 11.352], [1.54, 7.995, 15.629], [9.055, 6.466, 12.923], [0.272, 7.559, 12.673], [3.372, 2.676, 17.245], [5.483, 5.39, 13.875], [0.415, 0.739, 18.772], [7.844, 10.443, 14.691], [6.276, 3.046, 20.823], [6.846, 8.164, 19.176], [5.897, 3.906, 16.207], [4.223, 4.404, 16.021], [0.354, 2.757, 17.245], [3.097, 8.152, 16.686], [9.366, 6.375, 19.94], [2.33, 4.668, 15.568], [2.12, 9.608, 19.557], [4.107, 3.089, 14.271], [4.478, 8.936, 13.201], [5.015, 7.092, 13.365], [9.959, 8.754, 14.174], [9.662, 4.232, 16.88]]}, "run_times": ["melt and quench of 2 cells with the learned potential PET-MAD, 64 runs (173 atoms): 2,999 to 6,741 s each on 4 vCPUs (AMD EPYC, Intel Xeon).", "r²SCAN relaxation, 126 runs (173 atoms): 633 to 6,068 s each on 16 vCPUs (AMD EPYC, Intel Xeon).", "HSE06 single point, 4 runs (173 atoms): 687 to 966 s each on 16 vCPUs (AMD EPYC, Intel Xeon)."]}